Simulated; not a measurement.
{"formula": "MgCoAl5", "space_group": "P4/mmm", "property": "orbital make-up of the electronic states", "method": {"name": "r²SCAN, with Löwdin's projections of the states", "program": "our DFT code", "known_error": "In our tests on 61 crystals, our DFT code and VASP agreed within 0.05 eV on a centre and 1 point on a share nine times in ten, but another choice of orbitals often changes a share by 10 to 60% of itself, and typically moves a centre by 0.1 eV, or by 0.3 for an early metal's d and 0.7 for a metal's p."}, "notes": ["Our DFT code projects the states on free atoms' orbitals, made orthogonal by Löwdin's method, and our own script averages over energy, so counts and shares are approximate.", "A shell's centre is the mean energy of the middle 80% of its filled states, over all its element's atoms, and its marks are the means around their 10% and 90% points. Its count includes its share of the bonds, so a formally empty shell has one too.", "Energies are from the Fermi level, and states are counted down to −12 eV, or −17 for Al 3p. A shell may have gaps between its marks, so its centre is a mean and needn't be a level. Weight in a distant band can pull a mark far out, and the centre too.", "Densities of states are of both spins, and are converged to about 5%, except beside narrow peaks and in dips. Those at the Fermi level are averaged over about 0.1 eV, so beside a steep edge they take in its tail.", "The rest of the states lies in shells that aren't named, such as most elements' outer s, or in no orbital, as between the atoms. Most metals' empty p shells aren't projected on, so their neighbours' counts and shares take in part of that weight.", "The remaining notes are on the crystal's structure and ground state.", "r²SCAN puts the magnetic metals Cr, Fe and Co too low in energy beside many of their compounds, so one that has been made can seem unstable, most of all where that element is among its competing phases."], "values": {"filled_shells": {"Co 3d": {"electrons_per_atom": 8.1, "centre_eV": -2.03, "lower_mark_eV": -3.5, "upper_mark_eV": -1.0}, "Al 3p": {"electrons_per_atom": 2.3, "centre_eV": -3.86, "lower_mark_eV": -7.9, "upper_mark_eV": -0.9}}, "states_at_the_fermi_level_per_eV_per_atom": 0.35, "mean_states_per_eV_per_atom_in_ranges_from_the_fermi_level": {"−1.5 to 0 eV": 0.47, "−0.3 to 0 eV": 0.33, "0 to 0.3 eV": 0.36, "0 to 1.5 eV": 0.37}, "shares_at_the_fermi_level_percent": {"Al 3p": 49, "Co 3d": 26, "the rest": 25}, "states_at_the_fermi_level_per_eV_per_atom_of_its_element": {"Co 3d": 0.65, "Al 3p": 0.24}}, "structure": {"cell": {"a": 4.118, "c": 6.568}, "sites": [["Mg", "1a", 0, 0, 0], ["Co", "1b", 0, 0, 0.5], ["Al", "1c", 0.5, 0.5, 0], ["Al", "4i", 0, 0.5, 0.3034]], "relaxed_in": "r²SCAN", "starting_structure": "a guess, made by putting other elements into a known structure and scaling its cell"}, "ground_state": {"method": "r²SCAN", "program": "our DFT code", "energy_above_hull_meV_per_atom": 56, "magnetic_order": "none"}, "notes_on_the_results": {"notes": ["Within 1.5 eV of the Fermi level the density of states, per eV and atom and averaged over about 0.1 eV, is highest (0.90) at the lower end of that range. Within 1.5 eV of the Fermi level it is lowest (0.29) at −0.45 eV."]}, "run_times": {"this_property": ["Our DFT code, r²SCAN single point with density of states (7 atoms, 486 k-points, 2,560-point k-mesh for the density of states): 15 s on 4 vCPUs (AMD EPYC)."]}}